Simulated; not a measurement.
{"formula": "K4Cu3Cl10", "space_group": "I4/mmm", "property": "magnetic ground state among collinear orders", "method": {"name": "r²SCAN", "program": "dft", "known_error": "On oxides and halides that come out as metals without a U in our tests, it told rightly whether a magnet has a net moment or is an antiferromagnet in 25 of 44, and gave moments to 32 of 38 that have no magnetic order. Its competing phases and elements may have used any of our builds. Put on one zero, their energies agreed within 0.13 meV per atom in nine of ten, but about one magnetic run in fifty ended in another state."}, "notes": ["The moments are spins alone, and a site's is that within a sphere whose radius is about 0.4 of its atom's shortest bond.", "A label such as Cu1 counts that element's sites, in the structure's order.", "Without a U, r²SCAN can turn an insulating oxide or halide with moments into a metal.", "r²SCAN can give a metal moments that are too large, or that the real one lacks, and can choose the wrong order."], "caution": "Some of these results are doubtful; see the notes after them.", "structure": {"cell": {"a": 4.821, "c": 34.343}, "sites": [["K", "4e", 0, 0, 0.3003], ["K", "4e", 0, 0, 0.4319], ["Cu", "2a", 0, 0, 0], ["Cu", "4e", 0, 0, 0.1397], ["Cl", "4c", 0, 0.5, 0], ["Cl", "4e", 0, 0, 0.0697], ["Cl", "4e", 0, 0, 0.2089], ["Cl", "8g", 0, 0.5, 0.1375]], "relaxed_in": "r²SCAN", "starting_structure": "a calculated one from the Alexandria database"}, "values": {"magnetic_order": "ferrimagnetic", "kind_of_order_is_decided_in_this_method": false, "net_moment_μB_per_formula_unit": 0.91, "magnetisation_T": 0.026, "site_moments_μB": {"Cu1": -0.27, "Cu2": 0.4, "Cl1": -0.04, "Cl3": 0.06, "Cl4": 0.06}, "spin_polarisation_at_fermi_level_percent": -22, "list_of_orders": [{"order": "spins opposed in all of the Cu1–Cu2 pairs at 4.80 Å, none of the Cu2–Cu2 pairs at 4.82 Å and all at 8.31 Å", "energy_meV_per_magnetic_atom": -0.2}, {"order": "parallel spins (0.3 μB on only 2/3 of the Cu)", "energy_meV_per_magnetic_atom": 0}, {"order": "spins opposed in half of the Cu2–Cu2 pairs at 4.82 Å and half at 8.31 Å (0.3 μB on only 2/3 of the Cu)", "energy_meV_per_magnetic_atom": 9.2}]}, "ground_state": {"method": "r²SCAN", "program": "dft", "energy_above_hull_meV_per_atom": 21}, "notes_on_the_results": {"notes": ["By their coarse meshes of k-points, the list's energies can be several meV off.", "The polarisation is averaged over about 0.1 eV, and is negative since it favours the minority spin.", "The magnetic order is undecided, since the lowest states are too close to rank with confidence. One of them has opposed spins and no net moment, and the values are for another. Spins are opposed in all of the Cu1–Cu2 pairs at 4.80 Å and in none of the Cu1–Cu1 pairs at 4.82 Å. The pairs that Cl bridges at over 140° are Cu–Cl–Cu at 4.80 Å (180°), all opposed; and Cu–Cl–Cu at 4.82 Å (176 to 180°), all parallel.", "This is the lowest state found from ten collinear starts. The list's distances and energies, per Cu, are from rougher runs with fewer k-points, on the structure relaxed from parallel spins. The order that ends lowest has all of Cu1–Cu2 at 4.80 Å, none of Cu2–Cu2 at 4.82 Å and none at 8.31 Å opposed. With the two compared states relaxed and with the full k-points, none of them lies lower. The list leaves out further states, from +12.7 up."]}}